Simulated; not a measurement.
{"formula": "Pd4CuBi", "space_group": "C2/m", "property": "plasma frequency and Fermi velocity", "method": {"name": "r²SCAN", "program": "The DFT code and BoltzTraP2 26.3.1", "known_error": "In our tests on 28 metals, its plasma frequencies missed the measured ones by 13% in the median and were mostly too high, most of all in the magnets Fe and FeSn, at 1.7 and 2.6 times the measured."}, "notes": ["BoltzTraP2 interpolated the bands from 654 irreducible k-points. The sums over the Fermi surface are at 300 K, without spin–orbit coupling. The plasma frequency is Drude's, unscreened. All electrons are taken to have one mean free path λ, which isn't calculated. Correlations that make electrons heavier are left out."], "structure": {"cell": {"a": 4.789, "b": 8.796, "c": 4.733, "beta": 105.69}, "sites": [["Pd", "4g", 0, 0.3327, 0], ["Pd", "4h", 0, 0.1602, 0.5], ["Cu", "2a", 0, 0, 0], ["Bi", "2d", 0, 0.5, 0.5]], "relaxed_in": "r²SCAN", "starting_structure": "a calculated one from the Alexandria database"}, "values": {"plasma_frequency_eV": 5.16, "rms_fermi_velocity_1e5_m_per_s": 6.49, "resistivity_times_mean_free_path_1e-16_ohm_m2": 12.5, "lowest_plasma_frequency_eV": 4.31, "highest_plasma_frequency_eV": 5.7, "resistivity_times_mean_free_path_along_best_axis_1e-16_ohm_m2": 10.0, "resistivity_times_mean_free_path_along_worst_axis_1e-16_ohm_m2": 17.3}, "ground_state": {"method": "r²SCAN", "program": "dft", "energy_above_hull_meV_per_atom": 56, "magnetic_order": "none"}, "notes_on_the_results": {"notes": ["The plasma frequency is 5.70 eV at 4° from [10−1], 5.38 along b and 4.31 at 4° from [101], with a root mean square of 5.16. On their own k-mesh, these sums have 0.39 states per eV and atom at the Fermi level.", "The resistivity times λ is 10.0 × 10⁻¹⁶ Ω m² at 5° from [10−1], 12.2 along b and 17.3 at 4° from [101], with a harmonic mean of 12.5."]}, "run_times": {"this_property": ["r²SCAN single point with band energies (6 atoms, 525 k-points, bands at 222 k-points): 24 s on 4 vCPUs (AMD EPYC).", "r²SCAN single point with band energies, 2 runs (6 atoms, 525 k-points): 11 s (bands at 654 k-points) and 11 s (bands at 320 k-points) on 16 vCPUs (AMD EPYC).", "BoltzTraP2, band interpolation and Boltzmann transport, 2 runs (6 atoms, 4 bands): 10 s (222 irreducible k-points) and 11 s (654 irreducible k-points) on 4 vCPUs (AMD EPYC).", "Together these used 8.9 vCPU-minutes."]}}